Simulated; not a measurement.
{"formula": "Rb6AmO6", "space_group": "R-3", "property": "Bader charges", "method": {"name": "r²SCAN, with Bader's analysis of the density", "program": "our DFT code", "known_error": "In our tests on over 100 crystals, our DFT code's and VASP's mean charges of an element differed by 0.01 e in the median, and by about 0.3 e at most, in perchlorates, where our DFT code's match a calculation with all the electrons."}, "notes": ["A Bader charge is not an oxidation state: in a salt it's usually smaller, and in an alloy it also counts how the atoms share the space.", "Our own script averages the atoms' charges, and gives any maximum of the density on a bond between two like atoms of a non-metal or metalloid to those atoms.", "The values leave out spin–orbit coupling.", "The remaining notes are on the crystal's structure and ground state.", "Nearly all the compounds of Am from which the hull is built are copies of like elements' compounds, so a missing competing phase is likelier than usual.", "A partly filled 5f shell has several states in r²SCAN, and a calculation can end in one that is up to 0.1 eV per atom above the lowest, with another gap and another ranking of the magnetic orders. In our tests against measurement, r²SCAN bound trivalent americium too weakly, by about 0.8 eV for each Am atom, and tetravalent by 0.4. So it can make americium divalent where it really isn't.", "r²SCAN puts the filled 5f levels of americium too high and the empty ones too low, so the real gap may be much wider than r²SCAN's, as it was by 1.5 to 2 eV in our tests of three dioxides.", "r²SCAN can choose the wrong magnetic order, or give one to a crystal that really has none."], "caution": "The crystal's structure or ground state is in some doubt; see the notes after the results.", "structure": {"cell": {"a": 10.466, "c": 8.835}, "sites": [["Rb", "18f", 0.0473, 0.2549, 0.6661], ["Am", "3a", 0, 0, 0], ["O", "18f", 0.0343, 0.1791, 0.1379]], "relaxed_in": "r²SCAN", "starting_structure": "a guess, made by putting other elements into another crystal's structure, with its cell estimated from like compounds, by learned potentials and a fit to DFT's volumes"}, "values": {"mean_charges_e": {"Rb": 0.81, "Am": 2.46, "O": -1.22}, "mean_basin_volumes_Å3": {"Rb": 26.6, "Am": 14.2, "O": 17.0}}, "ground_state": {"method": "r²SCAN", "program": "our DFT code", "energy_above_hull_meV_per_atom": 0, "magnetic_order": "ferromagnetic", "kind_of_order_is_decided_in_this_method": false}, "notes_on_the_results": {"notes": ["The remaining notes are on the crystal's structure and ground state.", "The ground state's moments on americium are the spins alone, without the orbital moments that spin–orbit coupling brings. The real moments on americium, and their order, may be quite different, or they may vanish.", "The magnetic order is undecided, since the lowest states are too close to rank with confidence.", "A distortion to a lower symmetry strains the crystal by up to 0.3% and shifts atoms by up to 0.03 Å, which is averaged out in the structure that is given."]}, "run_times": {"this_property": ["Our DFT code, r²SCAN single point with Bader charges (13 atoms, 180 k-points, spin-polarised): 91 s on 16 vCPUs (Intel Xeon)."]}}